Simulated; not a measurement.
{"formula": "RbSO2F", "space_group": "P2_1/m", "property": "electric field gradients and quadrupole couplings", "method": {"name": "r²SCAN", "program": "dft", "known_error": "In our tests on 74 crystals, 83 quadrupole couplings of various elements lay typically 10% from the measured ones, and within 25% four times in five, though small ones can be far off."}, "notes": ["The gradients are for atoms at rest. Vzz is the tensor's principal value of largest size. A coupling is the size of eQVzz/h, for the isotope's tabulated quadrupole moment Q (Stone, IAEA, INDC(NDS)-0833, 2021).", "The remaining notes are on the crystal's structure and ground state.", "The gap in r²SCAN is typically 20 to 30% too narrow, by our tests."], "values": {"sites": {"Rb": {"Vzz_1e21_V_per_m2": -2.21, "asymmetry": 0.3, "Vzz_axis": "at 38° to its shortest bond (to O)", "isotope": "87Rb", "quadrupole_coupling_size_MHz": 7.14, "highest_NQR_line_MHz": 3.62}, "S": {"Vzz_1e21_V_per_m2": -21.4, "asymmetry": 0.75, "isotope": "33S", "quadrupole_coupling_size_MHz": 35.8, "highest_NQR_line_MHz": 19.5}, "O": {"Vzz_1e21_V_per_m2": 9.65, "asymmetry": 0.63, "isotope": "17O", "quadrupole_coupling_size_MHz": 5.97, "highest_NQR_line_MHz": 1.68}, "F": {"Vzz_1e21_V_per_m2": 17.0, "asymmetry": 0.03}}}, "structure": {"cell": {"a": 4.78, "b": 5.918, "c": 7.058, "beta": 106.19}, "sites": [["Rb", "2e", 0.1623, 0.25, 0.2852], ["S", "2e", 0.3966, 0.25, 0.8243], ["O", "4f", 0.3308, 0.0447, 0.7026], ["F", "2e", 0.7831, 0.25, 0.8737]], "relaxed_in": "r²SCAN", "starting_structure": "a calculated one from the Materials Project"}, "ground_state": {"method": "r²SCAN", "program": "dft", "energy_above_hull_meV_per_atom": 53, "magnetic_order": "none"}, "run_times": {"this_property": ["r²SCAN single point with electric field gradients (10 atoms, 200 k-points): 11 s on 4 vCPUs (AMD EPYC)."]}}